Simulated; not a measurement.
{"formula": "BaMnCuAs2", "space_group": "I-4m2", "property": "magnetic moments under pressure", "method": {"name": "r²SCAN, from cells of slightly less and more volume with the shape and atoms relaxed, at 0 K", "program": "dft", "known_error": "In our tests of r²SCAN on three strongly magnetic metals, the net moment's fall with pressure was within 12% of the measured one in two of them, but three times too small in YFe₂, and in 29 crystals whose d ln m/d ln V was 1 or more, another meta-GGA found no magnetic order in half, and typically differed by a factor of two in the rest."}, "notes": ["The remaining notes are on the crystal's structure and ground state.", "r²SCAN can give a metal moments that are too large, or that the real one lacks, and can choose the wrong order."], "values": {"log_moment_slope_with_log_volume": 0.29, "hydrostatic_bulk_modulus_GPa": 57.2}, "structure": {"cell": {"a": 4.141, "c": 12.908}, "sites": [["Ba", "2a", 0, 0, 0], ["Mn", "2c", 0, 0.5, 0.25], ["Cu", "2d", 0, 0.5, 0.75], ["As", "4e", 0, 0, 0.3575]], "relaxed_in": "r²SCAN", "starting_structure": "a calculated one from the Alexandria database"}, "ground_state": {"method": "r²SCAN", "program": "dft", "energy_above_hull_meV_per_atom": 4, "magnetic_order": "ferromagnetic"}, "notes_on_the_results": {"notes": ["With 2% less and more volume (steps of 0.02 in ln V), and the shape and atoms relaxed, in the same magnetic order, the pressure changes by +1.19 and −1.09 GPa, which is a bulk modulus of 57.2 GPa. Each 1% of volume changes a by 0.26% and c by 0.48%.", "The integral of the spin density's size, which is 0.93 μB per atom, changes by −0.57% when squeezed and by +0.58% when stretched, so d ln m/d ln V is 0.29. The net moment doesn't change."]}, "run_times": {"this_property": ["r²SCAN relaxation in a fixed cell, 5 runs (5 atoms, 800 k-points, spin-polarised): from 14 s to 20 s (both of those: 2 steps) on 16 vCPUs (AMD EPYC), summing to 86 s."]}}